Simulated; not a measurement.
{"formula": "Ag8SF6", "space_group": "R-3", "property": "spin–orbit splittings at the band edges", "method": {"name": "r²SCAN with spin–orbit coupling", "program": "dft", "known_error": "In our tests on 11 semiconductors with no atom heavier than tellurium, r²SCAN's split-off energies were typically 5% under the measured ones (in Carrier and Wei, arXiv:cond-mat/0403409), while its gaps are usually too narrow, and its spin splittings have had only one test against measurement (Sakano et al., arXiv:1205.3005)."}, "notes": ["The bands, and so the gap, were made self-consistent with spin–orbit coupling, with no atom moved.", "The crystal has an inversion, which with time reversal keeps every level twofold, so no band's spins are split.", "Coordinates of k are in the reciprocal axes of the conventional cell.", "The remaining notes are on the crystal's structure and ground state.", "r²SCAN puts Cu's and Ag's filled d levels too high, so such a compound's gap is typically 1 to 2 eV too narrow, and can close."], "structure": {"cell": {"a": 9.151, "c": 9.879}, "sites": [["Ag", "6c", 0, 0, 0.3502], ["Ag", "18f", 0.0204, 0.2249, 0.1441], ["S", "3a", 0, 0, 0], ["F", "18f", 0.0227, 0.2583, 0.6162]], "relaxed_in": "r²SCAN", "starting_structure": "a calculated one from the Alexandria database"}, "values": {"r²SCAN_gap_without_the_coupling_eV": 0.31, "r²SCAN_gap_with_the_coupling_eV": 0.3, "valence_top_at": "zone-boundary point k = (0.5, 0, 0.5)", "conduction_bottom_at": "Γ", "valence_spin_splitting_meV": 0, "valence_spin_splitting_coefficient_α_eV_Å": 0, "conduction_spin_splitting_meV": 0, "conduction_spin_splitting_coefficient_α_eV_Å": 0}, "ground_state": {"method": "r²SCAN", "program": "dft", "energy_above_hull_meV_per_atom": 11, "magnetic_order": "none"}, "notes_on_the_results": {"notes": ["Without the coupling, neither edge is a threefold level that lies clear of the other bands, so no split-off energy is given."]}, "run_times": {"this_property": ["r²SCAN+SOC single point with band energies (15 atoms, 81 k-points, with a search for the band edges over many further k-points): 19 s on 16 vCPUs (AMD EPYC)."]}}